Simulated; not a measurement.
{"formula": "Zr2AgIn5", "space_group": "Pbam", "property": "optical response and colour of a metal", "method": {"name": "r²SCAN", "program": "dft", "known_error": "In our tests on 21 metals, its reflectance near 633 nm missed the measured one by 4 percentage points in the median, but by 19 to 28 in copper, TiN and AuAl₂, and in an earlier test by 38 in VN."}, "notes": ["The spectrum is that of independent particles, without local fields or spin–orbit coupling. The free electrons' damping isn't calculated, but taken as 0.1 eV. The transitions between bands are smeared by 0.1 eV, and their lifetimes, which would smooth peaks and dips, are left out.", "A reflectance is a flat surface's at normal incidence, and the colour is that of its mirror reflection in daylight. They and ε are means over polarisations. The film is free-standing and has that mean ε, and the sunlight is AM1.5G. The sphere is far smaller than the wavelength, and a value for a range is a mean over photon energy.", "The lowest plasmon is taken as the first energy at which ε₁ rises through zero with an ε₂ under 2, or under 5 if that zero is sharp. The strongest peak of energy loss can lie far higher. Over 8 eV ε₁ often grazes zero, so the plasmon can be many eV wide, and another zero could have counted. Its energy hasn't been tested against measurement."], "structure": {"cell": {"a": 6.22, "b": 12.382, "c": 4.435}, "sites": [["Zr", "4g", 0.2259, 0.3677, 0], ["Ag", "2b", 0, 0, 0.5], ["In", "2d", 0, 0.5, 0.5], ["In", "4g", 0.2241, 0.1148, 0], ["In", "4h", 0.0168, 0.7576, 0.5]], "relaxed_in": "r²SCAN", "starting_structure": "a guess, made by putting other elements into another crystal's structure, and relaxing or resizing it with learned potentials"}, "values": {"unscreened_plasma_energy_of_free_electrons_eV": 4.44, "least_unscreened_plasma_energy_over_polarisations_eV": 4.28, "polarisation_of_plasmon_and_onset": "none, as they are those of the mean ε", "lowest_plasmon_eV": 12.89, "interband_onset_eV": null, "reflectance_percent": {"450 nm": 57, "550 nm": 59, "633 nm": 56, "650 nm": 55}, "permittivity_at_633_nm": {"ε1": 9.3, "ε2": 29}, "interband_ε2": {"0.5 eV": 33, "0.75 eV": 24, "1 eV": 19, "1.25 eV": 18, "1.5 eV": 21, "2 eV": 29, "3 eV": 14, "5 eV": 12}, "colour_CIELAB": {"L*": 81, "a*": -3, "b*": 2, "C*": 4}, "sunlight_absorbed_by_an_opaque_piece_percent": 44, "daylight_through_a_10_nm_film_percent": 15, "width_of_hyperbolic_range_eV": 0.0, "absorption_of_a_small_sphere_in_water_um2_per_um3": {"400 to 700 nm": 12, "700 to 1350 nm": 5.2}, "mean_interband_ε2_from_800_to_2500_nm": 21}, "ground_state": {"method": "r²SCAN", "program": "dft", "energy_above_hull_meV_per_atom": 0, "magnetic_order": "none"}, "notes_on_the_results": {"notes": ["The free electrons' plasma energy is 4.44 eV (4.4 along a, 4.3 along b and 4.6 along c). The mean ε₁ first rises through zero at 1.04 eV, but with an ε₂ of 20 that is too damped to count as a plasmon. The lowest zero that is sharp, or has little loss, is the plasmon at 12.89 eV.", "Up to 8 eV, the mean ε₂ of the transitions between bands has a local peak of 30 at 2.1 eV. It is already over 1 at 0.3 eV, the lowest energy that is looked at, so no onset is given. A clear window, in which it stays under 1 just above the plasmon, is looked for only where the plasmon lies under 5 eV.", "At 633 nm, depending on the polarisation, it reflects 57% along a, 57% along b and 55% along c, a contrast of 2 points.", "The absorption of a small sphere of it in water has no strong, clear peak between 0.5 and 5 eV, but rises to 43 μm² per μm³ by 5 eV. The sphere's plasmon needs ε₁ near −3.5 and a small ε₂.", "From 3.30 eV to 3.84 eV, ε₁ is negative for one polarisation and positive for another, and that is the widest of several such stretches. But to count as hyperbolic it has to be larger in size than ε₂ in both, and no such range is 0.05 eV wide. Within that stretch it comes nearest at 3.47 eV, where ε is 1.1 + 13i along a, 1.1 + 13i along b and −1.2 + 13i along c."]}, "run_times": {"this_property": ["r²SCAN single point with independent-particle optics (16 atoms, 180 k-points, 90-point k-mesh for the optics, 227 bands, k·p interpolation between the k-points): 3.8 min on 4 vCPUs (AMD EPYC)."]}}